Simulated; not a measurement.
{"formula": "ScNiRhGa", "space_group": "F-43m", "property": "orbital make-up of the electronic states", "method": {"name": "r²SCAN, with Löwdin's projections of the states", "program": "our DFT code", "known_error": "In our tests on 61 crystals, our DFT code and VASP agreed within 0.05 eV on a centre and 1 point on a share nine times in ten, but another choice of orbitals often changes a share by 10 to 60% of itself, and typically moves a centre by 0.1 eV, or by 0.3 for an early metal's d and 0.7 for a metal's p."}, "notes": ["Our DFT code projects the states on free atoms' orbitals, made orthogonal by Löwdin's method, and our own script averages over energy, so counts and shares are approximate.", "A shell's centre is the mean energy of the middle 80% of its filled states, over all its element's atoms, and its marks are the means around their 10% and 90% points. Its count includes its share of the bonds, so a formally empty shell has one too.", "Energies are from the Fermi level, and states are counted down to −12 eV, or −17 for Sc 3d, Ga 4s and Ga 4p. A shell may have gaps between its marks, so its centre is a mean and needn't be a level. Weight in a distant band can pull a mark far out, and the centre too.", "Densities of states are of both spins, and are converged to about 5%, except beside narrow peaks and in dips. Those at the Fermi level are averaged over about 0.1 eV, so beside a steep edge they take in its tail.", "The rest of the states lies in shells that aren't named, such as most elements' outer s, or in no orbital, as between the atoms. Most metals' empty p shells aren't projected on, so their neighbours' counts and shares take in part of that weight.", "The d shell of Sc is wide enough to take in part of the neighbours' states, so its weight in the filled states and at the Fermi level can be too high."], "caution": "The crystal's structure or ground state is in some doubt; see the notes after the results.", "structure": {"cell": {"a": 6.114}, "sites": [["Sc", "4a", 0, 0, 0], ["Ni", "4c", 0.25, 0.25, 0.25], ["Rh", "4d", 0.75, 0.75, 0.75], ["Ga", "4b", 0.5, 0.5, 0.5]], "relaxed_in": "r²SCAN", "starting_structure": "a calculated one from the Open Quantum Materials Database"}, "values": {"filled_shells": {"Sc 3d": {"electrons_per_atom": 1.9, "centre_eV": -2.8, "lower_mark_eV": -5.9, "upper_mark_eV": -0.6}, "Ni 3d": {"electrons_per_atom": 8.8, "centre_eV": -2.28, "lower_mark_eV": -3.5, "upper_mark_eV": -1.4}, "Rh 4d": {"electrons_per_atom": 8.4, "centre_eV": -2.97, "lower_mark_eV": -4.6, "upper_mark_eV": -1.6}, "Ga 4s": {"electrons_per_atom": 1.2, "centre_eV": -7.46, "lower_mark_eV": -8.7, "upper_mark_eV": -2.8}, "Ga 4p": {"electrons_per_atom": 2.5, "centre_eV": -3.51, "lower_mark_eV": -5.4, "upper_mark_eV": -0.8}}, "states_at_the_fermi_level_per_eV_per_atom": 0.63, "mean_states_per_eV_per_atom_in_ranges_from_the_fermi_level": {"−1.5 to 0 eV": 0.44, "−0.3 to 0 eV": 0.44, "0 to 0.3 eV": 0.72, "0 to 1.5 eV": 0.53}, "shares_at_the_fermi_level_percent": {"Ni 3d": 32, "Rh 4d": 23, "Ga 4p": 18, "Sc 3d": 17, "Ga 4s": 1, "the rest": 9}, "states_at_the_fermi_level_per_eV_per_atom_of_its_element": {"Sc 3d": 0.43, "Ni 3d": 0.81, "Rh 4d": 0.59, "Ga 4s": 0.031, "Ga 4p": 0.45}}, "ground_state": {"method": "r²SCAN", "program": "our DFT code", "energy_above_hull_meV_per_atom": 72, "magnetic_order": "ferromagnetic", "kind_of_order_is_decided_in_this_method": false}, "notes_on_the_results": {"notes": ["Within 1.5 eV of the Fermi level the density of states, per eV and atom and averaged over about 0.1 eV, is highest (1.07) at the lower end of that range. Within 1.5 eV of the Fermi level it is lowest (0.25) at −0.80 eV.", "The remaining notes are on the crystal's structure and ground state.", "The magnetic order is undecided, since the lowest states are too close to rank with confidence. DFT often gives a metal weak moments that the real one lacks, so this one's may not be real."]}, "run_times": {"this_property": ["Our DFT code, r²SCAN single point with density of states (4 atoms, 10×10×10 k-mesh, 19×19×19 k-mesh for the density of states, spin-polarised): 43 s on 4 vCPUs (AMD EPYC)."]}}